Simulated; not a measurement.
{"formula": "SrF2", "space_group": "Fm-3m", "property": "the band gap in LAK, TASK, mTASK or HLE17, semilocal stand-ins for a hybrid", "method": {"name": "a meta-GGA made for gaps, starting from the crystal as relaxed in r²SCAN", "program": "VASP 6.6.1", "settings": {"functional": "HLE17"}, "run_in": "HLE17", "in_general": "Each meta-GGA is self-consistent on the ground state's structure and magnetic order, without spin–orbit coupling. In our tests against measured gaps, mean errors for s–p semiconductors and wide-gap insulators were: TASK +0.1 and −0.5 eV, mTASK +0.4 and +0.5, LAK −0.2 and −2.4, HLE17 −0.3 and −1.7, and r²SCAN −0.6 and −2.5. All were low for oxides with empty d shells, and TASK averaged −0.7 in oxides and fluorides. VASP gives the levels, and our own scripts find the band edges. Any check in GPAW calls Libxc through a wrapper of our own for LAK and HLE17, and makes some of its PAW files afresh.", "caveats": ["HLE17's authors scaled its exchange and correlation empirically, partly to match semiconductors' measured band gaps, and this crystal may have been among those used."]}, "values": {"band_gap_in_HLE17_in_eV": 9.03, "excess_of_the_least_direct_gap_over_the_band_gap_in_HLE17_in_eV": 0.09}, "structure": {"cell": {"a": 5.791}, "sites": [["Sr", "4a", 0, 0, 0], ["F", "8c", 0.25, 0.25, 0.25]], "relaxed_in": "r²SCAN", "starting_structure": "a measured one from the Crystallography Open Database"}, "notes_on_the_results": {"notes": ["Band gap in HLE17, by VASP, on the structure that r²SCAN gave: 9.03 eV, indirect, from X to Γ. The least direct gap is 9.12 eV, at Γ.", "Band gap in r²SCAN itself, by our DFT code in the ground state: 7.60 eV, indirect, from X to Γ."]}, "run_times": {"this_calculation": ["VASP, HLE17 ground state and band-edge search (3 atoms, 6×6×6 k-mesh): 39 s on 16 vCPUs (AMD EPYC)."]}}